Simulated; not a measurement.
{"formula": "Nb6VFe", "space_group": "I4/mmm", "property": "electric field gradients and quadrupole couplings", "method": {"name": "r²SCAN", "program": "dft", "known_error": "In our tests on 74 crystals, none a known magnet or with a U, 83 quadrupole couplings lay typically 10% from the measured ones, but small ones can be far off, and in four salts with nearly degenerate d orbitals Fe's Mössbauer splittings were mostly 1.6 to 3 times too large."}, "notes": ["The gradients are for atoms at rest. Vzz is the tensor's principal value of largest size. A coupling is the size of eQVzz/h, for the isotope's tabulated quadrupole moment Q (Stone, IAEA, INDC(NDS)-0833, 2021). A site's number counts its element's sites in the structure's order.", "The gradients are those of the magnetic state, whose order, uneven filling of the orbitals or slight distortion can give a site a gradient or an asymmetry that the structure's symmetry forbids. Where it makes a site's atoms differ, the largest is given. An NQR line leaves out the hyperfine field of that order, which would split it.", "The remaining notes are on the crystal's structure and ground state.", "r²SCAN puts the magnetic metals Cr, Fe and Co too low in energy beside many of their compounds, so one that has been made can seem unstable, most of all where that element is among its competing phases.", "r²SCAN can give a metal moments that are too large, or that the real one lacks, and can choose the wrong order."], "caution": "Some of these results are doubtful; see the notes after them.", "structure": {"cell": {"a": 4.563, "c": 12.783}, "sites": [["Nb", "4e", 0, 0, 0.2465], ["Nb", "8g", 0, 0.5, 0.1196], ["V", "2a", 0, 0, 0], ["Fe", "2b", 0, 0, 0.5]], "relaxed_in": "r²SCAN", "starting_structure": "a calculated one from the Alexandria database"}, "values": {"sites": {"Nb1": {"Vzz_1e21_V_per_m2": 1.74, "asymmetry": 0.07, "Vzz_axis": "along c", "isotope": "93Nb", "quadrupole_coupling_size_MHz": 13.5, "highest_NQR_line_MHz": 2.24}, "Nb2": {"Vzz_1e21_V_per_m2": -1.81, "asymmetry": 0.25, "Vzz_axis": "at right angles to c", "isotope": "93Nb", "quadrupole_coupling_size_MHz": 14.0, "highest_NQR_line_MHz": 2.32}, "V": {"Vzz_1e21_V_per_m2": -3.13, "asymmetry": 0.22, "isotope": "51V", "quadrupole_coupling_size_MHz": 3.93, "highest_NQR_line_MHz": 0.839}, "Fe": {"Vzz_1e21_V_per_m2": -0.9, "asymmetry": 0.22}}}, "ground_state": {"method": "r²SCAN", "program": "dft", "energy_above_hull_meV_per_atom": 78, "magnetic_order": "antiferromagnetic"}, "notes_on_the_results": {"notes": ["By Löwdin's projections, Nb1's d orbitals hold 4.41 electrons, and dxy + dx²−y² − (dxz + dyz)/2 − dz² is 0.00, with z along the axis of Vzz; Nb2's d orbitals hold 4.40 electrons, and dxy + dx²−y² − (dxz + dyz)/2 − dz² is +0.07, with z along the axis of Vzz. These counts move charge from anions to cations, so they compare only between sites with like neighbours, and to about 0.03 electron. A positive imbalance makes Vzz more positive, but uneven p orbitals, which aren't counted, often outweigh it.", "At V and Fe, a coarser mesh of k-points may change the gradient by up to a quarter, or by 0.04 × 10²¹ V/m² where it is small."]}, "run_times": {"this_property": ["r²SCAN single point with electric field gradients, 2 runs (16 atoms, spin-polarised): 37 s (320 k-points) and 78 s (720 k-points) on 16 vCPUs (AMD EPYC).", "r²SCAN single point (16 atoms, 400 k-points, spin-polarised): 37 s on 16 vCPUs (AMD EPYC).", "Together these used 41 vCPU-minutes."]}}